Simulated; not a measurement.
{"formula": "Cs4PbBr6", "space_group": "R-3c", "property": "the optical frequencies, with the atoms that move in each", "method": {"name": "lattice dynamics at Γ, starting from the crystal as relaxed in revTPSS", "program": "VASP 6.6.1", "run_in": "revTPSS", "as_run": ["VASP calculated the vibrations at Γ from displacements in revTPSS, for the relaxed crystal."], "in_general": "The harmonic frequencies at the zone centre of the primitive cell are calculated in the ground state's own method and magnetic order, for a metal or an insulator. They leave out the longitudinal shift, anharmonicity and the rest of the zone, so they can't show that a crystal is stable. Against 15 or more crystals' measurements, r²SCAN's and HSE06's highest frequency was typically 2 or 3% off, more if soft. Our DFT code gives the force constants, or VASP the forces on displaced atoms, from which our own scripts take them. The scripts impose the crystal's symmetry and the acoustic sum rule, and find the modes."}, "notes": ["VASP calculated the vibrations at Γ from displacements in revTPSS, for the relaxed crystal."], "structure": {"cell": {"a": 13.939, "c": 17.48}, "sites": [["Cs", "6a", 0, 0, 0.25], ["Cs", "18e", 0.3777, 0, 0.25], ["Pb", "6b", 0, 0, 0], ["Br", "36f", 0.0288, 0.1908, 0.399]], "relaxed_in": "revTPSS", "starting_structure": "a measured one from the Crystallography Open Database"}, "values": {"lowest_optical_vibration_at_Γ_in_cm⁻¹": 20, "highest_vibration_at_Γ_without_the_longitudinal_shift_in_cm⁻¹": 118}, "notes_on_the_results": {"notes": ["Optical vibrations at Γ in cm⁻¹, each with the element that has the largest share of its kinetic energy: 20 (×2, 66% Cs), 30 (81% Cs), 31 (×2, 46% Br), 35 (44% Br), 35 (54% Cs), 35 (×2, 80% Cs), 37 (80% Cs), 37 (×2, 61% Cs), 38 (×2, 98% Cs), 40 (70% Cs), 41 (56% Br), 41 (×2, 72% Cs), 44 (×2, 82% Cs), 44 (41% Br), 45 (60% Br), 48 (59% Br), 48 (82% Br), 49 (×2, 48% Cs), 51 (×2, 78% Cs), 53 (61% Cs), 53 (×2, 83% Br), 54 (80% Br), 55 (×2, 71% Br), 58 (×2, 81% Br), 60 (×2, 72% Br), 63 (81% Cs), 66 (×2, 87% Br), 69 (×2, 95% Br), 73 (×2, 74% Br), 74 (×2, 77% Br), 79 (100% Br), 79 (54% Br), 79 (100% Br), 86 (55% Cs), 89 (×2, 53% Pb), 93 (43% Pb), 97 (52% Pb), 98 (×2, 100% Br), 102 (×2, 53% Br), 103 (×2, 97% Br), 117 (99% Br), 118 (100% Br). In a polar crystal these are the transverse frequencies.", "Each element's frequency in cm⁻¹, if one of its atoms moved in every primitive cell, all in step, with the other atoms held, as a root mean square over sites and directions: Cs 48, Pb 71 and Br 71. The root mean square of all the frequencies at Γ, with the three acoustic ones as zero, is 64 cm⁻¹."]}, "run_times": {"this_calculation": ["VASP, revTPSS forces in one displaced cell for Γ phonons, 11 runs (22 atoms, 3×3×3 k-mesh): 6.4 to 9.5 min each on 16 vCPUs (AMD EPYC), summing to 90 min."]}}